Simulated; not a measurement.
{"formula": "SrH2", "space_group": "Pnma", "property": "effective masses", "method": {"name": "r²SCAN without spin–orbit coupling or phonons, as the bare bands' conductivity masses, averaged over each edge's carriers at 300 K", "program": "The DFT code and BoltzTraP2 26.3.1", "known_error": "In our tests against HSE06 with spin–orbit coupling, r²SCAN's mean masses were 8% off for the electrons of 12 semiconductors and 13% off for the holes of nine, which were mostly too light."}, "notes": ["A carrier's mass is the harmonic mean over directions.", "The distance to the next band is the least at one k-point, among the states within 0.1 eV of the edge.", "Coordinates of k are in the reciprocal axes of the conventional cell.", "The remaining notes are on the crystal's structure and ground state.", "The gap in r²SCAN is typically 20 to 30% too narrow, by our tests."], "structure": {"cell": {"a": 6.347, "b": 3.842, "c": 7.301}, "sites": [["Sr", "4c", 0.2393, 0.25, 0.1119], ["H", "4c", 0.3551, 0.25, 0.4281], ["H", "4c", 0.473, 0.25, 0.8224]], "relaxed_in": "r²SCAN", "starting_structure": "a measured one, of the deuterated compound, from the Crystallography Open Database"}, "values": {"electron_mass_mₑ": 0.64, "electron_masses_by_direction_mₑ": {"along b": 0.5, "along a": 0.63, "along c": 0.93}, "electron_density_of_states_mass_mₑ": 1.7, "effective_density_of_conduction_states_at_300_K_per_cm3": 5.3e+19, "conduction_bottom_at": "near k = (0.46, 0.37, 0)", "distance_to_the_next_conduction_band_eV": 0.0, "hole_mass_mₑ": 2.7, "hole_masses_by_direction_mₑ": {"along b": 1.4, "along c": 4.1, "along a": 6.2}, "hole_density_of_states_mass_mₑ": 4.2, "effective_density_of_valence_states_at_300_K_per_cm3": 2.2e+20, "valence_top_at": "Γ", "distance_to_the_next_valence_band_eV": 0.19}, "ground_state": {"method": "r²SCAN", "program": "dft", "energy_above_hull_meV_per_atom": 0, "magnetic_order": "none"}, "run_times": {"this_property": ["r²SCAN single point with band energies, 2 runs (12 atoms, 54 k-points): 6 s (bands at 2 k-points) and 9 s (bands at 69 k-points) on 4 vCPUs (AMD EPYC).", "r²SCAN single point with band energies, 5 runs (12 atoms, 54 k-points): from 5 s (bands at 287 k-points) to 7 s (bands at 320 k-points) on 16 vCPUs (AMD EPYC), summing to 30 s.", "BoltzTraP2, band interpolation and Boltzmann transport (12 atoms, 8 bands, 818 irreducible k-points): 42 s on 4 vCPUs (AMD EPYC).", "Together these used 12 vCPU-minutes."]}}